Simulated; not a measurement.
{"formula": "Sc4SiN2S", "space_group": "P-6m2", "property": "relaxed structure and formation energy", "method": {"name": "r²SCAN", "program": "dft", "known_error": "On compounds other than oxides and halides in our tests, it missed measured formation enthalpies by 0.06 eV per atom and volumes by 1.6% on average. Its competing phases and elements may have used any of our builds. Put on one zero, their energies agreed within 0.13 meV per atom in nine of ten, but about one magnetic run in fifty ended in another state."}, "notes": ["A learned potential took the relaxation's first steps, and DFT finished it. No distortion of lower symmetry was looked for, except any that an order of spins or orbitals brings, so the crystal may be unstable against one.", "The hull is built from a list of measured and predicted phases of these elements, in the same method. Most of those were relaxed by a learned potential and then loosely by DFT, which in a few left the potential's cell as it was.", "In our tests the cohesive energies of 22 transition metals missed by 0.4 eV per atom on average, and a compound carries its elements' errors in proportion.", "The states at the Fermi level are averaged over about 0.1 eV.", "A label such as Sc1 counts that element's sites, in the structure's order.", "Our list of phases has no other structure of this formula, so none was compared."], "structure": {"cell": {"a": 3.297, "c": 12.521}, "sites": [["Sc", "2g", 0, 0, 0.3589], ["Sc", "2h", "1/3", "2/3", 0.1658], ["Si", "1a", 0, 0, 0], ["N", "2i", "2/3", "1/3", 0.2651], ["S", "1d", "1/3", "2/3", 0.5]], "relaxed_in": "r²SCAN", "before_relaxation": {"source": "a calculated one from the Open Quantum Materials Database", "space_group": "P-6m2", "cell": {"a": 3.286, "c": 12.587}, "sites": [["Sc", "2g", 0, 0, 0.3591], ["Sc", "2h", "1/3", "2/3", 0.1666], ["Si", "1a", 0, 0, 0], ["N", "2i", "2/3", "1/3", 0.2645], ["S", "1d", "1/3", "2/3", 0.5]]}}, "values": {"formation_energy_eV_per_atom": -1.724, "energy_above_hull_meV_per_atom": 117, "cohesive_energy_eV_per_atom": 5.89, "band_gap_eV": 0.0, "states_at_fermi_level_per_eV_per_atom": 0.28, "unenhanced_sommerfeld_coefficient_mJ_per_K2_per_mol_of_atoms": 0.67, "density_g_per_cm3": 3.77, "volume_Å3_per_atom": 14.74, "magnetic_order": "none", "dimensions_of_bonding": 3, "is_polar": false, "nearest_neighbours_Å": {"Sc–N": 2.24, "Sc–S": 2.6, "Sc–Si": 2.82}, "neighbours": {"Sc1": "3 N at 2.24 Å, 3 S at 2.60 Å and 10 Sc (3 at 3.08, 6 at 3.30 and 1 at 3.53 Å) [ScN₃S₃ octahedron, angles 79 to 95°]", "Sc2": "3 N at 2.27 Å, 3 Si at 2.82 Å and 9 Sc (3 at 3.08 and 6 at 3.30 Å)", "Si": "6 Sc at 2.82 Å [distorted trigonal prism]", "N": "6 Sc (3 at 2.24 and 3 at 2.27 Å)", "S": "6 Sc at 2.60 Å"}, "shortest_distances_of_other_pairs_Å": {"Si–Si": 3.3}, "lowest_mixture_of_other_formulas": [{"formula": "ScN", "space_group": "Fm-3m", "share_of_atoms": 0.5, "formation_energy_eV_per_atom": -2.18, "structure_is_from": "the Materials Project"}, {"formula": "Sc4SiS3", "space_group": "I4/mmm", "share_of_atoms": 0.333, "formation_energy_eV_per_atom": -1.817, "structure_is_by_analogy": true}, {"formula": "ScSi", "space_group": "Cmcm", "share_of_atoms": 0.167, "formation_energy_eV_per_atom": -0.87, "structure_is_from": "the Materials Project"}], "energy_above_that_mixture_meV_per_atom": 117}, "notes_on_the_results": {"notes": ["Through its 3 N and 3 S, Sc1 shares a face with 1 Sc, edges with 9 Sc, and corners with 9 Sc (Sc–N/S–Sc 137 to 179°). Through its 3 N, Sc2 shares edges with 3 Sc, and corners with 9 Sc (Sc–N–Sc 93 to 179°). That count leaves out Si.", "The formation energy is relative to hcp Sc (ferromagnetic in r²SCAN, unlike the real metal; the moments lower that metal by about 40 meV per Sc atom), diamond Si, N₂ molecules and orthorhombic S₈.", "No lower state came from starting with parallel spins.", "Its electrons could fill whole bands, but these overlap the next by at least 1.96 eV."]}, "run_times": {"relaxation_and_ground_state": ["The learned potential PET-MAD, first guess at the structure, which DFT may not use (8 atoms): 12 s on 4 vCPUs (Intel Xeon).", "r²SCAN single point, 5 runs (8 atoms): from 7 s (363 k-points, light settings) to 14 s (98 k-points, spin-polarised) on 4 vCPUs (Intel Xeon), summing to 54 s.", "r²SCAN relaxation (8 atoms, 363 k-points, 5 steps): 12 s on 4 vCPUs (Intel Xeon).", "r²SCAN single point with band energies (8 atoms, 576 k-points, bands at 184 k-points): 17 s on 4 vCPUs (Intel Xeon).", "Together these used 6.3 vCPU-minutes."]}}